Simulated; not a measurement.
{"formula": "Pd16S7", "space_group": "I-43m", "property": "dilute substitutional solute", "of": {"solute": "As"}, "method": {"name": "r²SCAN supercell, relaxed in a fixed cell and corrected for its strain", "program": "dft", "known_error": "In pure non-magnetic metals, plain r²SCAN missed 22 measured heats of solution by 0.13 eV on average and up to 0.5, 32 changes of volume by 0.6 Å³ and up to 3.8, with transition metals' the worst, and 18 bindings with a vacancy by 0.07 eV and up to 0.2, and all three heats at saturation were 0.3 to 0.7 eV too high; no compound was checked."}, "notes": ["One atom of As took the place of one of S or Pd in a supercell of 92 atoms that repeats every 12.7 Å, and the atoms were relaxed in the fixed cell. Each of four unlike sites was calculated.", "An element's sites are numbered in the order in which the structure lists them."], "values": {"replaces": "S", "site": ["S", "8c", 0.3438, 0.3438, 0.3438], "heat_of_solution_from_its_element_eV": -0.64, "chemical_potential_of_the_replaced_atom_for_that_heat_from_its_element_eV": -0.89, "heat_of_solution_at_saturation_eV": 0.63, "change_of_volume_Å3_per_solute_atom": 3.6}, "structure": {"cell": {"a": 8.986}, "sites": [["Pd", "8c", 0.1159, 0.1159, 0.1159], ["Pd", "24g", 0.1692, 0.1692, 0.4175], ["S", "6b", 0, 0.5, 0.5], ["S", "8c", 0.3438, 0.3438, 0.3438]], "relaxed_in": "r²SCAN", "starting_structure": "a measured one from the Crystallography Open Database"}, "ground_state": {"method": "r²SCAN", "program": "dft", "energy_above_hull_meV_per_atom": 0, "magnetic_order": "none"}, "notes_on_the_results": {"notes": ["Its heat of solution on S2 is −0.64 eV, counted from black As (space group Cmce, not its usual form), so dissolving it gives off heat. That is for the growth of the host that favours the solute most, with a chemical potential, counted from the element at 0 K, of −0.89 eV for S, in equilibrium with solid Pd₃S from the Materials Project. The heat would be −0.37 eV on S1, 0.23 eV on Pd2 and 0.31 eV on Pd1, in the growth that favours each. So those differences needn't be site preferences. The As prefers the site of S2 to that of Pd2 by 0.89 eV where the host is grown poorest in S, and the site of S2 to that of Pd2 by 0.83 eV where it is poorest in Pd. At saturation the heat on S2 is 0.63 eV, with chemical potentials, counted from the elements at 0 K, of −1.24 eV for As and −0.85 eV for S, in equilibrium with solid PdS from the Materials Project and solid Pd₅As from the Materials Project. The higher the heat at saturation, the less dissolves.", "With the As on S2, relaxing moves the nearest atoms: 6 Pd by 0.02 Å outwards on average. The As ends 0.11 Å off the site, and as nearest neighbours has 6 Pd at 2.40 to 2.45 Å. By the cell's stress and the host's bulk modulus, each atom of As would swell the crystal by 3.6 Å³, or 23% of a mean atom's volume. This state has no moments, and no run started with one on the solute.", "On S1 the As would change the volume by +3.0 Å³, and has 4 Pd at 2.34 Å. On Pd2 it would change the volume by +4.8 Å³, and has 2 S at 2.29 to 2.77 Å and 5 Pd at 2.48 to 2.73 Å. On Pd1 it would change the volume by +7.0 Å³, and has 9 Pd at 2.47 to 3.27 Å and 3 S at 2.81 Å.", "No site between the atoms was calculated. Each cell was relaxed again after the As had been pushed 0.3 Å off its place, so that no symmetry could hold it. That gained no more than 0.02 eV. A lower form may still have been missed. Zero-point motion and the entropy of vibrations are left out."]}, "run_times": {"this_property": ["Choice of a supercell: 2 s on 16 vCPUs (Intel Xeon).", "r²SCAN single point (23 atoms, 500 k-points): 47 s on 4 vCPUs (AMD EPYC 9R45).", "r²SCAN single point, 10 runs: from 19 s (23 atoms, 500 k-points) to 7.2 min (92 atoms, 5×5×5 k-mesh) on 16 vCPUs (AMD EPYC), summing to 26 min.", "r²SCAN relaxation in a fixed cell, 12 runs (92 atoms, 16 k-points): from 48 s (4 steps) to 3.4 min (6 steps) on 16 vCPUs (AMD EPYC), summing to 21 min.", "Together these used 13 vCPU-hours.", "Its runs, timed or not, include those on the perfect crystal, but not any shared ones behind its elements' energies and its competing phases."]}}